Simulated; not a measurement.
{"formula": "FeTa3(PO4)6", "space_group": "R3", "property": "electronic permittivity and Born charges", "method": {"name": "HSE06 perturbation theory, with the ions held, on the structure from r²SCAN+U (U = 2.5 eV on Fe), in its magnetic order", "program": "dft", "known_error": "In our tests of HSE06 on 15 magnetic insulators, beside four in which it gave no value or didn't finish, the electronic permittivity was typically 6% from the measured one, and no crystal's mean error was much over 10%, except in two compounds of Eu, whose values were 20 and 51% too high."}, "notes": ["The indices and the reflectance, at normal incidence, hold well below the gap and above the vibrations, and the polarisability is by Clausius and Mossotti's relation. A single permittivity is a mean over directions, and the single index and the reflectance follow from the mean electronic permittivity. The principal indices are listed lowest first, and the birefringence is their spread.", "Tensors have x along a and y in the plane of a and b, and a Born tensor is that of the atom at its site's listed position, with a row for each direction of the field. An element's sites are numbered in the structure's order.", "The structure's stability wasn't tested in HSE06.", "The values leave out spin–orbit coupling.", "The remaining notes are on the crystal's structure and ground state.", "In our tests on oxides, the gap in r²SCAN with a U missed measured ones by 0.5 eV on average, and was about as often too wide as too narrow.", "r²SCAN+U can choose the wrong magnetic order, or give one to a crystal that really has none."], "caution": "The crystal's structure or ground state is in some doubt; see the notes after the results.", "values": {"electronic_permittivity": 2.97, "refractive_index": 1.72, "principal_refractive_indices": [1.706, 1.733, 1.733], "birefringence": 0.027, "reflectance_below_the_gap": 0.071, "electronic_polarisability_Å3_per_formula_unit": 45.4, "electronic_permittivity_tensor": [[3.0, 0, 0], [0, 3.0, 0], [0, 0, 2.91]], "born_charges_e": [{"site": "Fe", "mean": 4.24, "tensor": [[4.29, -0.26, 0], [0.26, 4.29, 0], [0, 0, 4.15]]}, {"site": "Ta1", "mean": 6.9, "tensor": [[7.0, -0.08, 0], [0.08, 7.0, 0], [0, 0, 6.69]]}, {"site": "Ta2", "mean": 6.87, "tensor": [[6.94, -0.06, 0], [0.06, 6.94, 0], [0, 0, 6.72]]}, {"site": "Ta3", "mean": 6.87, "tensor": [[6.88, -0.48, 0], [0.48, 6.88, 0], [0, 0, 6.86]]}, {"site": "P1", "mean": 4.61, "tensor": [[4.68, 0.03, 0.71], [-0.42, 4.88, -0.02], [1.21, 0.63, 4.28]]}, {"site": "P2", "mean": 4.61, "tensor": [[4.29, 0, 0.36], [-0.48, 5.1, 0.25], [0.89, 0.88, 4.42]]}, {"site": "O1", "mean": -2.21, "tensor": [[-1.49, 0.7, -0.82], [0.85, -2.51, 1.46], [-0.89, 1.2, -2.63]]}, {"site": "O2", "mean": -2.38, "tensor": [[-2.37, 1.7, -0.88], [1.47, -3.01, 1.11], [-0.9, 1.37, -1.76]]}, {"site": "O3", "mean": -2.38, "tensor": [[-1.51, 1.1, 0.52], [1.06, -3.84, -1.27], [0.74, -1.64, -1.78]]}, {"site": "O4", "mean": -1.83, "tensor": [[-1.49, 0.4, 0.44], [0.52, -1.87, -0.87], [0.41, -0.8, -2.14]]}, {"site": "O5", "mean": -2.37, "tensor": [[-1.52, -1.07, -0.6], [-1.06, -3.79, -1.28], [-0.77, -1.52, -1.78]]}, {"site": "O6", "mean": -1.95, "tensor": [[-3.17, 0.23, -0.78], [0.39, -1.2, 0.1], [-1.11, 0, -1.48]]}, {"site": "O7", "mean": -2.2, "tensor": [[-1.57, -0.82, -0.88], [-0.77, -2.41, -1.56], [-0.61, -1.32, -2.62]]}, {"site": "O8", "mean": -2.2, "tensor": [[-2.83, 0.01, -1.58], [0.11, -1.1, 0.13], [-1.59, 0.08, -2.66]]}]}, "structure": {"cell": {"a": 8.631, "c": 22.273}, "sites": [["Fe", "3a", 0, 0, 0.001], ["Ta", "3a", 0, 0, 0.2174], ["Ta", "3a", 0, 0, 0.5004], ["Ta", "3a", 0, 0, 0.7157], ["P", "9b", 0.0029, 0.2803, 0.1065], ["P", "9b", 0.0039, 0.717, 0.6092], ["O", "9b", 0.0119, 0.8229, 0.5525], ["O", "9b", 0.0169, 0.824, 0.2669], ["O", "9b", 0.0473, 0.2086, 0.7636], ["O", "9b", 0.0537, 0.21, 0.0534], ["O", "9b", 0.1512, 0.4749, 0.1185], ["O", "9b", 0.1756, 0.7179, 0.6171], ["O", "9b", 0.1614, 0.4717, 0.8309], ["O", "9b", 0.1753, 0.711, 0.3296]], "relaxed_in": "r²SCAN+U (U = 2.5 eV on Fe)", "starting_structure": "a guess, made by putting other elements into another crystal's structure, and relaxing or resizing it with learned potentials"}, "ground_state": {"method": "r²SCAN+U", "program": "dft", "energy_above_hull_meV_per_atom": 0, "magnetic_order": "ferromagnetic", "kind_of_order_is_decided_in_this_method": false}, "notes_on_the_results": {"notes": ["The remaining notes are on the crystal's structure and ground state.", "The magnetic order is undecided, since the lowest states are too close to rank with confidence. The spins lie 8.6 Å or more apart and hardly couple, so they would be paramagnetic at all but the lowest temperatures."]}, "run_times": {"this_property": ["HSE06 single point (34 atoms, 9 k-points, spin-polarised): 1.7 min on 16 vCPUs (Intel Xeon).", "HSE06 DFPT permittivity and Born charges with their ground state (34 atoms, 9 k-points, further k-points of its own for the field's response, spin-polarised): 6.2 min on 32 vCPUs (Intel Xeon).", "Together these used 3.8 vCPU-hours."]}}